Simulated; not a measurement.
{"fragment": "SiH2Cl2", "formula": "SiH2Cl2", "covered_by": "CO*, 10 in the cell, or 8.6 a nm²", "face": "NiSi(111)", "about": "Part of a network of reactions for the thermal atomic layer deposition of NiSi on itself. The slab was cut from the crystal at rev-vdW-DF2's lattice (a = 5.156, b = 3.364, c = 5.600 Å), and is 8.2 Å thick, with its lowest 57% of atoms held and Ni and Si outermost. In rev-vdW-DF2 it had the lowest surface energy, by only 1 to 3%, of 39 endings of 9 low-index faces that aren't polar, each in its smallest cell, at chemical potentials midway between those of the film's equilibria with its two neighbouring solids. In rev-vdW-DF2's tests of this slab with Cl, CO and an adatom, a finer k-mesh than the energies' moved an energy of adsorption by up to 0.01 eV (0.8%), a wider cell (where the site was the same) by 0.009 eV (0.7%), and more held layers by 0.03 eV (2.3%), where the percentages are of those energies' mean size.", "method": "Plane-wave PAW DFT in our DFT code. rev-vdW-DF2 made the structures and vibrations, from starts that learned potentials proposed, and r²SCAN+rVV10, optB88-vdW and RPBE are single points on those structures. optB88-vdW is close kin to rev-vdW-DF2, so their agreement shows little. RPBE has no dispersion, so it binds large fragments too weakly, to the slab and to each other. A star marks what is adsorbed. Energies are electronic, with no zero-point energy unless they say so. PET-MAD ran with D3 dispersion. The slab is Ni42Si48, with its lowest 51 atoms held, in a cell of 1.16 nm² by 27.5 Å, with a dipole correction. Its k-mesh is 2×2 shifted for structures and 3×3 shifted for energies, which are extrapolated from a Gaussian smearing of 0.2 eV. Each energy had a search for lower electronic states. rev-vdW-DF2's also tested for a magnet, and the other methods have spin only where it found one. In a bond or a structure the slab's atoms are marked (s) and the layer's (l), and z is from the slab's highest atom under the layer alone. Atoms count as bonded within 1.22 times the sum of their covalent radii plus 0.1 Å, and hollows of different stacking aren't told apart. Wavenumbers are with the slab held still, so by the reduced mass the stretch of a bond to one of its atoms is too low, by up to about half where that atom is much the lighter. The layer is held still too, so the stretch of a heavy atom's bond to one of its light atoms can be several times too low. The layer's copies are spectators, and whatever the equation names is added to them. Every structure has that same count, which stay whole on the slab but are arranged anew, and its energy is taken against the layer alone, as its own search arranged it, which needn't be the lowest way. What is added can squeeze the spectators into the rest of a small cell, which can cost more than on a wide face at this coverage. Only a metal atom that is added, bare or in a complex, may bond to spectators, and not if one of its ligands is their like. Any other bond to one counts as another species, and so as another step. Whether such a layer would form, or last at a process's temperature, isn't tested here.", "the_layer_alone_in_rev-vdW-DF2": {"copies_by_their_bonds": {"C to 1 Ni": 6, "C to 2 Si": 2, "C to 1 Ni and 3 Si; O to 1 Si": 2}, "it_rebuilds_the_face": "It moves atoms of the slab by up to about 0.8 Å."}, "known_errors": ["Against 9 binding energies of H, O and small molecules on Ru, Rh and Ir, derived from measurements, the mean absolute error was 0.33 eV (29% of the mean size) in rev-vdW-DF2, 0.49 (43%) in r²SCAN+rVV10, 0.33 (29%) in optB88-vdW and 0.29 (25%) in RPBE. In rev-vdW-DF2, all of them were too strong. RPBE's error is mostly that of NH₃ and two alkanes, which it binds too weakly or not at all. In rev-vdW-DF2, 7 differences between them of over 0.2 eV (0.61 on average) were 25% off, and 100% had the right sign. So rev-vdW-DF2 missed our pass mark (0.2 eV and 25%, with differences under 50% off and 85% right in sign). Trends between faces are barely tested. No measured case had a halogen, a precursor or a large ligand, or was on Mo or a compound.", "That check is of clean faces. Among spectators only two values were checked, water's binding among O on Ru and CO's barrier to burning among O on Rh (with 0.44 of a layer, against the measured 0.5), and the mean absolute error was 0.18 eV (20% of the mean size) in rev-vdW-DF2, 0.33 (37%) in r²SCAN+rVV10, 0.18 (21%) in optB88-vdW and 0.27 (30%) in RPBE. These are too few for a pass.", "A lower arrangement may exist. A fragment that is no step's reactant has seldom had such a start.", "Of 161 random states and tops on covered faces, a search twice as long from another seed found one lower by over 0.1 eV for 29 (18%), by 1.12 eV at most, and only a higher one for 25. It found one for 1 of the 2 that had none.", "In 14 random cases with no spin in the narrower cells, VASP's r²SCAN+rVV10 gave the saddles' heights over their two ends within 0.008 eV of this program's on average (1.0% of their mean size), and 0.04 eV at worst."], "search": "The learned potential PET-MAD relaxed 112 starts, and then 64 changes to the lowest. The starts brought the free molecule down onto the layer or into a hole in it, or took its poses from the clean face, so a lower form may lie behind a barrier. Some were set aside, as two spectators came within bonding distance (3 starts); it bonded to a spectator (1 start); a spectator rose out of contact with the slab (1 start). Another learned potential relaxed the lowest again. DFT relaxed 5 of the proposed structures.", "reaction": "SiH2Cl2(g) → SiH2Cl2*", "its_energy_eV": {"covered": {"rev-vdW-DF2": -0.39, "r²SCAN+rVV10": -0.43, "optB88-vdW": -0.54, "RPBE": 0.43, "range": "0.97 eV, 217% of their mean size (0.15 eV without RPBE)", "signs": "differ, but only by RPBE's"}, "clean": {"rev-vdW-DF2": -0.4, "r²SCAN+rVV10": -0.42, "optB88-vdW": -0.49, "RPBE": 0.21}}, "rise_from_the_clean_face_eV": {"rev-vdW-DF2": 0.01, "r²SCAN+rVV10": -0.01, "optB88-vdW": -0.05, "RPBE": 0.23, "range": "0.28 eV, of values near zero (0.06 eV without RPBE)", "signs": "differ, but only by RPBE's"}, "in_rev-vdW-DF2": {"bonded": "it lies clear of the slab", "bonded_on_the_clean_face": "no bond to the slab", "bonds_to_the_slab_Å": "none, and the nearest contact is 3.67 Å", "own_bonds_Å": {"Cl1–Si2": 2.08, "Si2–H3": 1.48, "Si2–H4": 1.48, "Si2–Cl5": 2.05}, "bader_charge_e": 0.03, "bader_charges_e": {"Cl1": -0.74, "Si2": 2.75, "H3": -0.62, "H4": -0.62, "Cl5": -0.73}, "work_function_eV": {"the_layer_alone": 5.61, "with_it": 5.58}, "wavenumbers_cm-1": "18 28 33 49 90 107 180 487 556 580 687 836 910 2223 2252", "to_the_nearest_spectators_Å": ["H4–O(l) 2.69", "H3–O(l) 2.76", "Cl1–C(l) 3.35"], "structure_Å": "Cl1 0.00 0.00 2.76; Si2 -0.18 -1.81 3.78; H3 1.08 -2.56 3.57; H4 -1.39 -2.49 3.26; Cl5 -0.43 -1.42 5.77; O(l) -3.66 -3.85 2.76; O(l) 3.16 -3.77 2.25; C(l) 3.13 -0.48 1.68"}, "notes_on_the_results": {"doubts": ["SiH2Cl2*, with the layer, moves an atom of the slab by about 0.89 Å, so it doesn't simply lie on the face as that was cut."]}, "run_times": ["a search for a fragment's layers with the learned potential PET-MAD (132 atoms): 4,384 s on 16 vCPUs (AMD EPYC).", "anneals by molecular dynamics, and relaxations with a learned potential, and not DFT (110 atoms): 133 s on one shared H100.", "relaxations with a learned potential, and not DFT, 2 runs (110 to 115 atoms): 2 to 5 s each on one shared H100.", "rev-vdW-DF2 relaxation of a slab in our DFT code, 9 runs (110 to 115 atoms): 96 to 668 s each on 16 vCPUs (AMD EPYC, Intel Xeon).", "rev-vdW-DF2 single point on a slab in our DFT code, with a search for lower electronic states, 4 runs (110 to 115 atoms): 45 to 464 s each on 16 vCPUs (AMD EPYC, Intel Xeon).", "a search for a fragment's poses with the learned potential PET-MAD (95 atoms): 630 s on 16 vCPUs (AMD EPYC).", "a search for a fragment's poses among spectators with the learned potential PET-MAD (115 atoms): 777 s on 16 vCPUs (Intel Xeon).", "r²SCAN+rVV10 single point on a slab in our DFT code, with a search for lower electronic states, 2 runs (110 to 115 atoms): 196 to 307 s each on 16 vCPUs (AMD EPYC, Intel Xeon).", "optB88-vdW single point on a slab in our DFT code, with a search for lower electronic states, 2 runs (110 to 115 atoms): 64 to 102 s each on 16 vCPUs (AMD EPYC).", "RPBE single point on a slab in our DFT code, with a search for lower electronic states, 2 runs (110 to 115 atoms): 90 to 96 s each on 16 vCPUs (Intel Xeon).", "rev-vdW-DF2 force constants of an adsorbate by finite differences in our DFT code (115 atoms): 2,060 s on 16 vCPUs (Intel Xeon)."]}